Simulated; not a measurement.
{"formula": "Sr4ZnFe3O12", "space_group": "Im-3m", "property": "relaxed structure and formation energy", "method": {"name": "r²SCAN+U (U = 2.5 eV on Fe)", "program": "dft", "known_error": "On oxides and halides with a U in our tests, it missed measured formation enthalpies by 0.03 eV per atom and volumes by 1% on average. Its competing phases and elements may have used any of our builds. Put on one zero, their energies agreed within 0.13 meV per atom in nine of ten, but about one magnetic run in fifty ended in another state."}, "notes": ["A learned potential took the relaxation's first steps, and DFT finished it. No distortion of lower symmetry was looked for, except any that an order of spins or orbitals brings, so the crystal may be unstable against one.", "The hull is built from a list of measured and predicted phases of these elements, in the same method. Most of those were relaxed by a learned potential and then loosely by DFT, which in a few left the potential's cell as it was.", "The energies of the metals with a U, and of O₂, F₂ and Cl₂, each have a shift that is fitted to measured formation enthalpies.", "The states at the Fermi level are averaged over about 0.1 eV.", "A label such as O1 counts that element's sites, in the structure's order.", "The formation energy is relative to fcc Sr (ferromagnetic in r²SCAN, unlike the real metal; the moments lower that metal by about 8 meV per Sr atom), hcp Zn, Fe's fitted energy and O₂'s fitted energy.", "Our list of phases has no other structure of this formula, so none was compared.", "r²SCAN+U can choose the wrong magnetic order, or give one to a crystal that really has none."], "caution": "Some of these results are doubtful; see the notes after them.", "values": {"formation_energy_eV_per_atom": -2.147, "energy_above_hull_meV_per_atom": 31, "band_gap_eV": 0.0, "states_at_fermi_level_per_eV_per_atom": 0.28, "unenhanced_sommerfeld_coefficient_mJ_per_K2_per_mol_of_atoms": 0.65, "density_g_per_cm3": 5.61, "volume_Å3_per_atom": 11.47, "magnetic_order": "ferromagnetic", "kind_of_order_is_decided_in_this_method": true, "net_moment_μB_per_formula_unit": 11.05, "dimensions_of_bonding": 3, "is_polar": false, "nearest_neighbours_Å": {"Fe–O": 1.83, "Zn–O": 2.03, "Sr–O": 2.73}, "neighbours": {"Sr": "12 O at 2.73 Å [SrO₁₂ cuboctahedron]", "Zn": "6 O at 2.03 Å [ZnO₆ octahedron]", "Fe": "6 O (2 at 1.83 and 4 at 1.93 Å) [FeO₆ octahedron]", "O1": "2 Fe at 1.93 Å (180° apart) and 4 Sr at 2.73 Å", "O2": "1 Fe at 1.83 Å, 1 Zn at 2.03 Å (Fe–O–Zn 180°) and 4 Sr at 2.73 Å"}, "shortest_distances_of_other_pairs_Å": {"Sr–Zn": 3.34, "Sr–Fe": 3.34, "Sr–Sr": 3.86, "Zn–Fe": 3.86, "Fe–Fe": 3.86}, "lowest_mixture_of_other_formulas": [{"formula": "SrFeO3", "space_group": "Pm-3m", "share_of_atoms": 0.75, "formation_energy_eV_per_atom": -2.236, "structure_is_from": "the Materials Project"}, {"formula": "SrO2", "space_group": "C2/c", "share_of_atoms": 0.15, "formation_energy_eV_per_atom": -2.196, "structure_is_from": "OQMD"}, {"formula": "ZnO", "space_group": "P6_3mc", "share_of_atoms": 0.1, "formation_energy_eV_per_atom": -1.71, "structure_is_from": "the Materials Project"}], "energy_above_that_mixture_meV_per_atom": 31}, "structure": {"cell": {"a": 7.712}, "sites": [["Sr", "8c", 0.25, 0.25, 0.25], ["Zn", "2a", 0, 0, 0], ["Fe", "6b", 0, 0.5, 0.5], ["O", "12d", 0.25, 0, 0.5], ["O", "12e", 0.2631, 0, 0]], "relaxed_in": "r²SCAN+U (U = 2.5 eV on Fe)", "before_relaxation": {"source": "a calculated one from the Alexandria database", "space_group": "Im-3m", "cell": {"a": 7.854}, "sites": [["Sr", "8c", 0.25, 0.25, 0.25], ["Zn", "2a", 0, 0, 0], ["Fe", "6b", 0, 0.5, 0.5], ["O", "12d", 0.25, 0, 0.5], ["O", "12e", 0.2606, 0, 0]]}}, "notes_on_the_results": {"notes": ["Through its 12 O, Sr shares faces with 6 Sr, 2 Zn and 6 Fe, and corners with 12 Sr. Through its 6 O, Zn shares faces with 8 Sr, and corners with 6 Fe. Through its 6 O, Fe shares faces with 8 Sr, and corners with 2 Zn and 4 Fe (Fe–O–Fe 180°).", "The SrO₂ in the mixture lies 9 meV per atom below a measured form, which is in space group I4/mmm (COD 1010114).", "Occupations of the d shells' natural orbitals, out of 1 for each spin, with U = 2.5 eV on Fe: Fe, majority 1.00 × 3, 0.85, 0.76 and minority 0.37, 0.29, 0.21 × 2, 0.19.", "The electrons with a U may settle in several states, and this is the lowest that a search found in this cell.", "The crystal comes out as a metal with its U, which suits insulators: a U favours moments, and an order of charges or orbitals that would open a gap can be missed."]}, "run_times": {"relaxation_and_ground_state": ["The learned potential PET-OMat, first guess at the structure, which DFT may not use (20 atoms): 10 s on 4 vCPUs (AMD EPYC).", "r²SCAN+U single point, 14 runs (20 atoms, spin-polarised): from 9 s (3×3×3 k-mesh, light settings) to 29 s (4×4×4 k-mesh) on 4 vCPUs (AMD EPYC), summing to 4.1 min.", "r²SCAN+U single point, 6 runs (spin-polarised): from 14 s (40 atoms, 54 k-points, light settings) to 48 s (40 atoms, 108 k-points, light settings) on 16 vCPUs (AMD EPYC), summing to 2.8 min.", "r²SCAN+U search for the lowest filling of the orbitals, 2 runs (20 atoms, 3×3×3 k-mesh, spin-polarised, light settings): 9 s to 2.0 min each on 4 vCPUs (AMD EPYC).", "r²SCAN+U relaxation, 2 runs (spin-polarised): 18 s (20 atoms, 6×6×6 k-mesh, 5 steps) and 32 s (40 atoms, 5×5×5 k-mesh, 4 steps) on 16 vCPUs (AMD EPYC).", "r²SCAN+U single point (20 atoms, 5×5×5 k-mesh, light settings): 8 s on 4 vCPUs (AMD EPYC).", "r²SCAN+U single point with band energies, 2 runs (20 atoms, 8×8×8 k-mesh, spin-polarised): 11 s (bands at 4 k-points) and 23 s (bands at 50 k-points) on 16 vCPUs (AMD EPYC).", "Together these used 93 vCPU-minutes."]}}